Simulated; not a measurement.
{"formula": "Ca6In5Bi", "space_group": "Cmmm", "property": "Bader charges", "method": {"name": "r²SCAN, with Bader's analysis of the density", "program": "our DFT code", "known_error": "In our tests on over 100 crystals, our DFT code's and VASP's mean charges of an element differed by 0.01 e in the median, and by about 0.3 e at most, in perchlorates, where our DFT code's match a calculation with all the electrons."}, "notes": ["Sites are numbered by element in the order of the structure's list, and are given only where an element's atoms differ by 0.05 e or more.", "A Bader charge is not an oxidation state: in a salt it's usually smaller, and in an alloy it also counts how the atoms share the space.", "Our own script averages the atoms' charges, and gives any maximum of the density on a bond between two like atoms of a non-metal or metalloid to those atoms.", "Electrons between the atoms, as in an electride, count as an atom's unless the density has a maximum there.", "The values leave out spin–orbit coupling."], "structure": {"cell": {"a": 5.481, "b": 16.708, "c": 7.548}, "sites": [["Ca", "4k", 0, 0, 0.254], ["Ca", "8n", 0, 0.3361, 0.2469], ["In", "2b", 0.5, 0, 0], ["In", "4i", 0, 0.1686, 0], ["In", "4j", 0, 0.1805, 0.5], ["Bi", "2c", 0.5, 0, 0.5]], "relaxed_in": "r²SCAN", "starting_structure": "a calculated one from the Alexandria database"}, "values": {"mean_charges_e": {"Ca": 1.32, "In": -1.25, "Bi": -1.65}, "charges_of_unlike_sites_e": {"In1": -1.3, "In2": -1.27, "In3": -1.21}, "mean_basin_volumes_Å3": {"Ca": 15.7, "In": 40.9, "Bi": 46.9}}, "ground_state": {"method": "r²SCAN", "program": "our DFT code", "energy_above_hull_meV_per_atom": 61, "magnetic_order": "none"}, "run_times": {"this_property": ["Our DFT code, r²SCAN single point with Bader charges (12 atoms, 270 k-points): 15 s on 16 vCPUs (AMD EPYC)."]}}